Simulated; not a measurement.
{"formula": "BaGeSiS4", "space_group": "P2_1/m", "property": "doping limits", "method": {"name": "r²SCAN+rVV10 supercells of the charged native defects, at one k-point, corrected for their size, and set against HSE06's band edges", "program": "VASP 6.6.1, with our DFT code for the band edges and the permittivity, and pydefect 0.10.1 for the correction", "known_error": "Where two crystals' limits differed by 0.75 eV or more, the one with the lower value had reached the higher measured carrier density in 26 of 26 p-type pairs, mostly against three oxides, and 36 of 47 n-type ones, and in wide gaps the limits can be too hopeful by 0.7 eV or more."}, "notes": ["A limit is the Fermi level at which the first of these native defects costs nothing, and says nothing of whether a dopant dissolves or is shallow.", "The remaining notes are on the crystal's structure and ground state.", "The gap in r²SCAN+rVV10 is typically 20 to 30% too narrow, by our tests."], "caution": "Some of these results are doubtful; see the notes after them.", "structure": {"cell": {"a": 7.4, "b": 6.544, "c": 7.726, "beta": 108.05}, "sites": [["Ba", "2e", 0.0119, 0.25, 0.2468], ["Ge", "2e", 0.4877, 0.25, 0.2361], ["Si", "2e", 0.3089, 0.25, 0.7722], ["S", "2e", 0.0718, 0.25, 0.8645], ["S", "2e", 0.585, 0.25, 0.9694], ["S", "4f", 0.2857, 0.5049, 0.5933]], "relaxed_in": "r²SCAN+rVV10", "starting_structure": "a calculated one from the Alexandria database"}, "values": {"host_band_gap_eV": 3.4, "p_type_limit_above_valence_band_eV": null, "n_type_limit_below_conduction_band_eV": 1.23, "growth_for_these_limits": "the only one that competing phases leave"}, "ground_state": {"method": "r²SCAN+rVV10", "program": "our DFT code", "energy_above_hull_meV_per_atom": 30, "magnetic_order": "none"}, "notes_on_the_results": {"notes": ["The limits are from vacancies of Ba, Ge, Si and S; the vacancy of a whole SiS₄ ion; interstitial Ba, Ge, Si and S; the antisites S on Ba, S on Si, S on Ge, Ba on S, Si on Ge, Ge on Ba, Si on S, Ge on S and Ge on Si. Net charges are in brackets, with any spin. With its electrons paired, each is taken at its usual charges, or, if it has none, at growing charges of both signs, up to one that is too great for it, and beyond 4 only as far as its ions' full charges lead. Unpaired electrons are tried where one of those states has a level for them. A listed state needn't be the defect's stable one anywhere in the gap, and at a high charge may include carriers that the host traps beside it. No molecular ion was calculated as an interstitial. The supercell has 56 atoms, and its images lie 11.0 Å apart. There, at one k-point, VASP relaxed 91 defect structures with PBEsol, and then, with r²SCAN+rVV10, each defect's best at each charge that it held. A relaxation stops, often at its first step in the second functional, once it is predicted to gain under 4 meV more in the first or 8 meV in the second, and that gain is counted. One that runs out of steps may have up to 50 meV left. The size correction (after Kumagai and Oba) uses a static permittivity of 7.6 to 13.4 by axis.", "Aligned by the mean electrostatic potential, HSE06's valence-band top lies 0.39 eV below r²SCAN+rVV10's, and its conduction-band bottom 0.25 eV above r²SCAN+rVV10's, whose gap is 2.76 eV with the supercell's settings. The chemical potentials are bounded by the crystal's competing phases, calculated in our DFT code with r²SCAN+rVV10 at 0 K. Any lower form of its own formula is ignored. These energies put the crystal 30 meV per atom above its competing phases, so the chemical potentials are those at which those phases coexist.", "p-type limit: not settled, since the whole cell rearranged around one form of interstitial Ba (2+), one form of interstitial Si (4+), one form of interstitial Ge (4+) and one form of interstitial Ge (2+), which might pin first. The structures that did settle put it at 0.40 eV or more, counted from the valence-band top into the gap. With the Fermi level at that value, the S vacancy (2+) and interstitial Ge (2+) cost nothing. This is with chemical potentials, counted from the elements at 0 K, of −4.89 eV for Ba, 0.00 eV for Ge, −1.15 eV for Si and −0.63 eV for S, in equilibrium with elemental Ge, solid BaGe₂S₅ from the Materials Project, solid BaSi₂S₅ (structure by analogy) and solid Ba₂SiS₄ (structure by analogy).", "In that growth, with the Fermi level at the valence-band top, the formation energies, in the order in which the donors would pin it, are −0.80 eV for the S vacancy (2+), −0.80 eV for interstitial Ge (2+), −0.70 eV for Si on Ge (2+), −0.54 eV for Ge on Ba (2+), −0.49 eV for interstitial Ge (3+, spin 1/2), −0.22 eV for interstitial Ba (2+), −0.28 eV for interstitial Si (4+), −0.19 eV for the SiS₄ vacancy (4+), −0.02 eV for interstitial Si (3+, spin 1/2), 0.19 eV for interstitial Ge (4+), 0.65 eV for Ba on S (3+, spin 1/2), 0.86 eV for S on Ba (3+, spin 1/2), 1.20 eV for the SiS₄ vacancy (3+, spin 1/2), 0.84 eV for S on Ba (2+), 0.88 eV for Ba on S (2+), 0.71 eV for Ge on Ba (+, spin 1/2), 0.74 eV for Si on Ge (+, spin 1/2), 0.84 eV for interstitial Ge (+, spin 1/2), 1.80 eV for S on Ge (2+), 2.63 eV for S on Si (2+), 1.49 eV for the S vacancy (+, spin 1/2), 1.98 eV for S on Ge (+, spin 1/2), 2.08 eV for S on Ba (+, spin 1/2), 2.33 eV for interstitial Ba (+, spin 1/2) and 3.01 eV for S on Si (+, spin 1/2). For S on Ba (4+) and Ba on S (4+) there is only a rough estimate from PBEsol, by which each would pin the Fermi level later. Around the S vacancy (2+), one Si atom nearby moves 1.1 Å away from the site, and then has 4 S at 2.07 to 2.29 Å.", "n-type limit: 1.23 eV, counted from the conduction-band bottom into the gap. With the Fermi level there, the Ba vacancy (2−) costs nothing. This is in the same growth.", "In that growth, with the Fermi level at the conduction-band bottom, the formation energies, in the order in which the acceptors would pin it, are −2.47 eV for the Ba vacancy (2−), −2.34 eV for the Ge vacancy (2−), −1.49 eV for Ge on Si (2−), −2.64 eV for S on Ba (4−), −1.65 eV for S on Ba (3−, spin 1/2), −2.05 eV for the Si vacancy (4−), −0.86 eV for S on Ba (2−), −1.28 eV for the Si vacancy (3−, spin 1/2), −0.29 eV for Ge on Si (−, spin 1/2), −0.57 eV for Ge on S (2−), −0.09 eV for interstitial S (2−), 0.00 eV for the Ge vacancy (−, spin 1/2), 0.39 eV for the S vacancy (2−), 0.72 eV for Si on S (2−), 0.41 eV for the Ba vacancy (−, spin 1/2), 0.63 eV for S on Ba (−, spin 1/2), 0.86 eV for Ge on S (−, spin 1/2), 1.08 eV for the S vacancy (−, spin 1/2), 1.17 eV for interstitial S (−, spin 1/2), 3.81 eV for Ba on S (2−), 2.46 eV for Si on S (−, spin 1/2) and 3.91 eV for Ba on S (−, spin 1/2). For a lower form of interstitial S (2−), a lower form of S on Ba (2−) and Ba on S (4−) there is only a rough estimate from PBEsol, by which each would pin the Fermi level later. Around the Ba vacancy (2−), its 8 nearest S (at first 3.12 to 3.39 Å away) move by up to 0.2 Å outwards and 0.1 Å inwards, and its nearest Ge (at first 3.55 Å away) moves about 0.05 Å inwards.", "HSE06 often falls short in a gap this wide. DD-RSH-CAM, a hybrid whose exact exchange follows the crystal's screening in r²SCAN, puts the band edges 4.0 eV apart, by our DFT code and without spin–orbit coupling. With its edges in place of HSE06's, the same defects would give an n-type limit of 1.57 eV. In our tests on four oxides and nitrides, published n-type limits lay within about 0.2 eV of DD-RSH-CAM's, and three p-type ones between the two hybrids'.", "A hole or an electron in a wide orbital that is made of a band's own states is taken to move with that band's edge from r²SCAN to HSE06. The formation energies above include that change, which is 0.78 eV for interstitial Ge (4+), 0.39 eV for interstitial Ge (3+, spin 1/2) and 0.39 eV for the Ba vacancy (−, spin 1/2)."]}, "run_times": {"this_property": ["Our DFT code, r²SCAN single point (14 atoms, 24 k-points): 8 s on 4 vCPUs (Intel Xeon).", "Our DFT code, r²SCAN single point (14 atoms, 120 k-points): 7 s on 16 vCPUs (Intel Xeon).", "Our DFT code, r²SCAN single point with band energies, 2 runs (14 atoms, 24 k-points): 7 s (bands at 40 k-points) and 20 s (bands at 85 k-points) on 16 vCPUs (Intel Xeon).", "Our DFT code, r²SCAN single point with band energies, 3 runs (14 atoms): from 15 s (24 k-points, bands at 20 k-points) to 22 s (24 k-points, bands at 36 k-points) on 4 vCPUs (Intel Xeon), summing to 54 s.", "Our DFT code, HSE06 single point with band energies (14 atoms, 24 k-points, bands at 4 k-points): 6.1 min on 16 vCPUs (Intel Xeon).", "Our DFT code, r²SCAN DFPT Γ-point phonons, permittivity and Born charges with their ground state (14 atoms, 40 k-points, 144-point k-mesh for the field's response in a reduced basis): 6.1 min on 16 vCPUs (Intel Xeon).", "pydefect, finite-size charge corrections, 138 runs: 2 to 4 s each on 4 vCPUs, summing to 5.1 min.", "Our DFT code, r²SCAN DFPT permittivity and Born charges with their ground state (14 atoms, 40 k-points, 144-point k-mesh for the field's response in a reduced basis): 2.2 min on 16 vCPUs (AMD EPYC).", "Our DFT code, RPA@r²SCAN dielectric matrix at one q-point with its ground state (14 atoms, 2 k-points, 1,484 empty bands, 150 eV screening cutoff): 24 s on 16 vCPUs (AMD EPYC).", "Our DFT code, DD-RSH-CAM single point (14 atoms, 24 k-points): 91 s on 16 vCPUs (Intel Xeon).", "Our DFT code, DD-RSH-CAM's screened stand-in single point with band energies (14 atoms, 24 k-points, bands at 4 k-points): 2.0 min on 16 vCPUs (AMD EPYC).", "Its runs, timed or not, include those on the perfect crystal, and any on an element, but not those behind its hull of competing phases."]}}